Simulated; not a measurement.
{"formula": "Al2GeO5", "space_group": "P-1", "property": "point defect", "of": {"defect": "Sb on Ge's site", "site": ["Ge", "2i", 0.2059, 0.7015, 0.066]}, "method": {"name": "r²SCAN supercell at one k-point, searched from several starting structures in PBEsol, relaxed in VASP, given its energies by single points in our DFT code, corrected for its size, and set against HSE06's band edges", "program": "VASP 6.6.1 for the supercells' structures, with our DFT code for their energies, our DFT code for the band edges and the permittivity, and pydefect 0.10.1 for the correction", "known_error": "Twenty donors' levels were 0.15 eV from measured ones on average, but the seven deeper than 0.1 eV were 0.4 off and the worst 1.4; formation energies were 0.5 eV off for Schottky and Frenkel pairs, nearly all in halides, and a like calculation of neutral oxygen vacancies was 0.8 eV off. All those tests but the oxygen vacancies' had VASP's energies for the supercells, and not our DFT code's. The cells weren't relaxed again in our DFT code, which would usually change the energies only slightly. A capture's relaxation and emission peak are more sensitive to that."}, "notes": ["Charges from +1 to −1 were calculated, in a supercell of 96 atoms whose images lie 9.8 Å apart. There, at one mean-value k-point, away from Γ, VASP relaxed twelve defect structures with PBEsol, and then, with r²SCAN, the best at each charge that the defect held. A relaxation stops, often at its first step in the second functional, once it is predicted to gain under 4 meV more in the first or 8 meV in the second, and that gain is counted. One that runs out of steps may have up to 50 meV left. The size correction (after Kumagai and Oba) uses a static permittivity of 8.0 to 9.1 by axis. Of two sites it is on the one that is lowest at a charge of +1, by 0.05 eV in PBEsol. Its other charges were started only there, and on another site its levels may differ.", "The remaining notes are on the crystal's structure and ground state.", "The gap in r²SCAN is typically 20 to 30% too narrow, by our tests."], "caution": "Some of these results are doubtful; see the notes after them.", "structure": {"cell": {"a": 5.641, "b": 7.262, "c": 8.03, "alpha": 73.91, "beta": 89.86, "gamma": 78.86}, "sites": [["Al", "2i", 0.0446, 0.3177, 0.2971], ["Al", "2i", 0.1409, 0.9025, 0.3898], ["Al", "2i", 0.3392, 0.1078, 0.0885], ["Al", "2i", 0.4484, 0.7083, 0.6974], ["Ge", "2i", 0.2059, 0.7015, 0.066], ["Ge", "2i", 0.309, 0.2944, 0.6679], ["O", "2i", 0.048, 0.2918, 0.0597], ["O", "2i", 0.0583, 0.2833, 0.5475], ["O", "2i", 0.1367, 0.8826, 0.631], ["O", "2i", 0.1639, 0.8989, 0.159], ["O", "2i", 0.2519, 0.5117, 0.7326], ["O", "2i", 0.258, 0.4882, 0.2438], ["O", "2i", 0.3215, 0.1185, 0.3183], ["O", "2i", 0.3732, 0.1029, 0.8625], ["O", "2i", 0.4425, 0.7256, 0.4607], ["O", "2i", 0.4465, 0.7171, 0.9284]], "relaxed_in": "r²SCAN", "starting_structure": "a guess, made by putting other elements into another crystal's structure, and relaxing or resizing it with learned potentials"}, "values": {"host_band_gap_eV": 6.04, "stable_charges": [1, 0, -1], "transition_levels": [{"charges": "+1/0", "above_valence_band_eV": 4.01, "below_conduction_band_eV": 2.02}, {"charges": "0/-1", "above_valence_band_eV": 4.47, "below_conduction_band_eV": 1.56}], "formation_energy_with_fermi_level_at_valence_band_top_eV": {"+1": -1.34, "0": 2.67, "-1": 7.15}, "formation_energy_with_fermi_level_in_mid_gap_eV": 1.68, "growth_for_these_energies": {"favours_the_defect": "most", "chemical_potentials_from_elements_at_0_K_eV": {"Sb": -0.6, "Ge": -1.54}, "in_equilibrium_with": ["solid Al₂O₃ from the Materials Project", "solid Al₄Sb₂O₉ (structure by analogy)", "solid AlSbO₄ from OQMD"]}, "unpaired_electrons": {"+1": 0, "0": 1, "-1": 0}, "capture_of_a_carrier": {"charge_before": 0, "captures": "hole", "zero_phonon_line_eV": 4.01, "relaxation_energy_eV": 1.27, "mean_phonon_energy_meV": 84, "huang_rhys_factor": 15.1, "classical_barrier_to_nonradiative_capture_eV": 1.49, "emission_peak_if_radiative_eV": 2.75, "emission_width_at_300_K_eV": 0.8}}, "ground_state": {"method": "r²SCAN", "program": "our DFT code", "energy_above_hull_meV_per_atom": 0, "magnetic_order": "none"}, "notes_on_the_results": {"notes": ["Aligned by the mean electrostatic potential, HSE06's valence-band top lies 0.91 eV below r²SCAN's, and its conduction-band bottom 0.26 eV above r²SCAN's, whose gap is 4.87 eV with the supercell's settings. Unless it is said below, a deep level stays put while those edges move, so its depth changes by that edge's shift.", "The formation energies and levels are from single points in our DFT code with r²SCAN, at the same k-point, on the structures that VASP relaxed: the perfect cell's and the defect's at charges of +1, 0 and −1. The elements' energies are our DFT code's too, as the chemical potentials are. The structures, the spins, the orbitals that decide which states count and the relaxation that follows a capture are VASP's. So are r²SCAN's own gap and band edges above, and the energy by which the perfect crystal traps a carrier, which therefore compares only roughly with the energies here.", "At a charge of +1, it has 4 O at 1.87 Å, where Ge had 4 O at 1.74 to 1.77 Å. At a charge of 0, with one unpaired electron and 93% of the atoms' spin on one Sb and four O, it has 4 O at 1.94 to 2.01 Å, where Ge had 4 O at 1.74 to 1.77 Å. At a charge of −1, it has 3 O at 1.96 to 2.03 Å, where Ge had 4 O at 1.74 to 1.77 Å (of which 1 O is now 2.42 Å away), and one O atom has moved 0.9 Å away from the defect's site.", "At a charge of 0 the defect can capture a hole from the valence-band top, which frees 4.01 eV. The atoms then move, by 1.4 amu^½ Å in mass-weighted distance, and give 1.27 eV to phonons, so the emission peaks at 2.75 eV. Of that relaxation, 0.39 eV is the correction for the cell's size, mostly for the ions' polarisation beyond it. The motion and its forces are only those within the cell. By the forces that set off that motion, the phonons' mean energy is 84 meV, and so the Huang–Rhys factor is 15. That makes the band 0.77 eV wide at half its height in the cold, and 0.80 eV at 300 K. The two states' parabolas cross 1.5 eV up, which is the classical barrier to capture without light. Any error in HSE06's gap passes into these energies. Stiff modes rule the phonons' mean energy, so the Huang–Rhys factor is a lower bound. The hole is taken from its band's edge, though by this method it first traps itself in this crystal, by 0.68 eV, which would lower the zero-phonon line by as much. In our tests in GaN, this method's emission peaks were 0.15 to 0.9 eV too low.", "O₂ is taken as no richer than at 1000 K and 1 bar, and all else is at 0 K. With the Fermi level less than 1.34 eV above the valence-band top its energy is below zero, so it would form until it had pushed the Fermi level back.", "Only the nearest neighbours are listed, so longer bonds may be left out. HSE06 often makes so wide a gap too narrow, by a few tenths of an eV or, in the widest, by over 2 eV, so levels may lie further from one edge or both than is given, and one just inside the true gap may be missed. The edges' error also passes into the formation energies of charged states, and of those with a shallow or localised carrier."]}, "run_times": {"this_property": ["Our DFT code, r²SCAN single point (32 atoms, 36 k-points): 13 s on 16 vCPUs (Intel Xeon).", "Our DFT code, HSE06 single point with band energies (32 atoms, 18 k-points, bands at 1 k-point): 76 s on 16 vCPUs (Intel Xeon).", "Our DFT code, r²SCAN single point with band energies (32 atoms, 60 k-points, bands at 4 k-points): 10 s on 16 vCPUs (Intel Xeon).", "Our DFT code, r²SCAN DFPT Γ-point phonons, permittivity and Born charges with their ground state (32 atoms, 36 k-points, further k-points of its own for the field's response): 1.8 min on 16 vCPUs (AMD EPYC).", "pydefect, finite-size charge corrections, 13 runs: 2 to 3 s each on 4 vCPUs (Intel Xeon), summing to 27 s.", "Our DFT code, r²SCAN single point, 4 runs (96 atoms, 1 k-point): from 16 s to 62 s (charged cell) on 4 vCPUs (Intel Xeon), summing to 2.9 min.", "Its runs, timed or not, include those on the perfect crystal, and any on an element, but not those behind its hull of competing phases."]}}